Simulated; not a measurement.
{"formula": "Zr3V4Fe2", "space_group": "P-1", "property": "magnetic ground state among collinear orders", "method": {"name": "r²SCAN", "program": "dft", "known_error": "On metals of V to Ni other than oxides and halides in our tests, it told rightly whether a magnet has a net moment or is an antiferromagnet in 82 of 96, made strong magnets' net moments 14% too large on average, and gave moments to 13 of 22 that have no magnetic order. Its competing phases and elements may have used any of our builds. Put on one zero, their energies agreed within 0.13 meV per atom in nine of ten, but about one magnetic run in fifty ended in another state."}, "notes": ["The moments are spins alone, and a site's is that within a sphere whose radius is about 0.4 of its atom's shortest bond.", "A label such as Zr1 counts that element's sites, in the structure's order.", "Moments that are too large can reverse the polarisation's sign, as they do in iron.", "r²SCAN puts the magnetic metals Cr, Fe and Co too low in energy beside many of their compounds, so one that has been made can seem unstable, most of all where that element is among its competing phases.", "In our tests r²SCAN made most magnetic metals' net moments too large, a few by over half. A weak moment can be several times too large, and even a large one may not be real."], "caution": "Some of these results are doubtful; see the notes after them.", "values": {"magnetic_order": "ferrimagnetic", "kind_of_order_is_decided_in_this_method": true, "net_moment_μB_per_formula_unit": 0.28, "magnetisation_T": 0.023, "site_moments_μB": {"Zr1": 0.16, "Zr2": 0.08, "Zr3": 0.09, "V1": 1.21, "V2": 0.82, "V3": 0.15, "V4": 0.65, "V5": 1.01, "Fe1": -2.26, "Fe2": -2.33, "Fe3": -1.84}, "spin_polarisation_at_fermi_level_percent": -33, "list_of_orders": [{"order": "the ground state's order (spins opposed in all of the Fe3–V5 pairs at 2.54 Å, all of the Fe3–V4 pairs at 2.54 Å, all of the Fe1–V1 pairs at 2.54 Å, all of the Fe1–V5 pairs at 2.54 Å and none of the Fe1–Fe2 pairs at 2.55 Å)", "energy_meV_per_magnetic_atom": 0}, {"order": "spins opposed in half of the Fe3–V5 pairs at 2.54 Å, all of the Fe3–V4 pairs at 2.54 Å, all of the Fe1–V1 pairs at 2.54 Å, all of the Fe1–V5 pairs at 2.54 Å and none of the Fe1–Fe2 pairs at 2.55 Å (0.5 to 1.2 μB on only 7/8 of the V)", "energy_meV_per_magnetic_atom": 4.5}, {"order": "spins opposed in half of the Fe3–V5 pairs at 2.54 Å, all of the Fe3–V4 pairs at 2.54 Å, all of the Fe1–V1 pairs at 2.54 Å, all of the Fe1–V5 pairs at 2.54 Å and none of the Fe1–Fe2 pairs at 2.55 Å (0.4 to 1.2 μB on only 7/8 of the V)", "energy_meV_per_magnetic_atom": 4.6}]}, "structure": {"cell": {"a": 5.081, "b": 5.1, "c": 12.701, "alpha": 89.01, "beta": 88.48, "gamma": 61.15}, "sites": [["Zr", "2i", 0.0029, 0.4949, 0.1232], ["Zr", "2i", 0.3324, 0.8336, 0.5424], ["Zr", "2i", 0.3336, 0.8388, 0.7929], ["V", "1a", 0, 0, 0], ["V", "1g", 0, 0.5, 0.5], ["V", "2i", 0.1685, 0.1633, 0.3324], ["V", "2i", 0.3316, 0.3372, 0.6675], ["V", "2i", 0.3357, 0.8265, 0.1657], ["Fe", "1d", 0.5, 0, 0], ["Fe", "1e", 0.5, 0.5, 0], ["Fe", "2i", 0.1674, 0.6637, 0.3323]], "relaxed_in": "r²SCAN", "starting_structure": "a calculated one from the Materials Project"}, "ground_state": {"method": "r²SCAN", "program": "dft", "energy_above_hull_meV_per_atom": 1}, "notes_on_the_results": {"notes": ["By their coarse meshes of k-points, the list's energies can be several meV off.", "The polarisation is averaged over about 0.1 eV, and is negative since it favours the minority spin.", "Spins are opposed in all of the Fe3–V5 pairs at 2.54 Å and in all of the Fe1–V1 pairs at 2.54 Å.", "This is the lowest state found from 85 collinear starts. The list's distances and energies, per magnetic atom, are from rougher runs with fewer k-points, on the structure relaxed from parallel spins. Some spins of a parallel start turned over by themselves, so there is no relaxed parallel state to compare with. The list leaves out further states, from +4.7 up. The atoms that count as magnetic here are 3/4 of the V and all of the Fe."]}}